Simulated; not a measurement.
{"formula": "Zr3Sn2", "space_group": "P4/mbm", "property": "electric field gradients and quadrupole couplings", "method": {"name": "r²SCAN", "program": "dft", "known_error": "In our tests on 74 crystals, 83 quadrupole couplings of various elements lay typically 10% from the measured ones, and within 25% four times in five, though small ones can be far off."}, "notes": ["The gradients are for atoms at rest. Vzz is the tensor's principal value of largest size. A coupling is the size of eQVzz/h, for the isotope's tabulated quadrupole moment Q (Stone, IAEA, INDC(NDS)-0833, 2021). A site's number counts its element's sites in the structure's order.", "Spin–orbit coupling is left out, which can move the gradients at and beside Sn. In our tests it moved some heavy elements' by next to nothing, and Bi's in Bi₂Se₃ by over half."], "caution": "Some of these results are doubtful; see the notes after them.", "structure": {"cell": {"a": 7.665, "c": 3.887}, "sites": [["Zr", "2a", 0, 0, 0], ["Zr", "4h", 0.1673, 0.6673, 0.5], ["Sn", "4g", 0.3653, 0.8653, 0]], "relaxed_in": "r²SCAN", "starting_structure": "a calculated one from the Alexandria database"}, "values": {"sites": {"Zr1": {"Vzz_1e21_V_per_m2": -0.61, "asymmetry": 0.0, "Vzz_axis": "along c", "isotope": "91Zr", "quadrupole_coupling_size_MHz": 2.58, "highest_NQR_line_MHz": 0.775}, "Zr2": {"Vzz_1e21_V_per_m2": 0.58, "asymmetry": 0.13, "Vzz_axis": "along c", "isotope": "91Zr", "quadrupole_coupling_size_MHz": 2.46, "highest_NQR_line_MHz": 0.736}, "Sn": {"Vzz_1e21_V_per_m2": 9.16, "asymmetry": 0.7}}}, "ground_state": {"method": "r²SCAN", "program": "dft", "energy_above_hull_meV_per_atom": 65, "magnetic_order": "none"}, "notes_on_the_results": {"notes": ["At Sn, a coarser mesh of k-points may change the gradient by up to a quarter, or by 0.04 × 10²¹ V/m² where it is small."]}, "run_times": {"this_property": ["r²SCAN single point with electric field gradients (10 atoms, 1,782 k-points): 12 s on 16 vCPUs (AMD EPYC).", "r²SCAN single point with electric field gradients (10 atoms, 784 k-points): 28 s on 4 vCPUs (Intel Xeon).", "Together these used 5.1 vCPU-minutes."]}}